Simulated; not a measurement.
{"formula": "Y5BiSe4", "space_group": "C2/m", "property": "band gap", "method": {"name": "HSE06, without phonons or spin–orbit coupling, but for the values that name the coupling", "program": "dft", "known_error": "In our tests HSE06 closed several narrow gaps, of up to 0.3 eV, and an optical one of 0.75 eV. A zero can also be false where the real crystal has a lower symmetry."}, "notes": ["The calculation keeps the crystal's symmetry, so it could miss a gap that needs orbitals or charges to order, or atoms to pair."], "values": {"band_gap_eV": 0.0, "band_gap_with_spin_orbit_eV": 0.0}, "structure": {"cell": {"a": 13.683, "b": 4.151, "c": 10.118, "beta": 119.27}, "sites": [["Y", "2a", 0, 0, 0], ["Y", "4i", 0.2063, 0, 0.8145], ["Y", "4i", 0.3933, 0, 0.6108], ["Bi", "2c", 0, 0, 0.5], ["Se", "4i", 0.2041, 0, 0.2952], ["Se", "4i", 0.4044, 0, 0.103]], "relaxed_in": "r²SCAN+rVV10", "starting_structure": "a calculated one from the Alexandria database"}, "ground_state": {"method": "r²SCAN+rVV10", "program": "dft", "energy_above_hull_meV_per_atom": 22, "band_gap_eV": 0.0, "band_gap_with_spin_orbit_eV": 0.0, "magnetic_order": "none"}, "notes_on_the_results": {"notes": ["When HSE06 is made self-consistent with spin–orbit coupling, there is still no gap."]}, "run_times": {"this_property": ["HSE06 single point with band energies (10 atoms, 81 k-points, bands at 10 k-points): 48 s on 16 vCPUs (AMD EPYC).", "r²SCAN+SOC single point with band energies (10 atoms, 108 k-points, with a search for the band edges over many further k-points): 58 s on 16 vCPUs (AMD EPYC).", "HSE06+SOC single point with band energies (10 atoms, 81 k-points, bands at 5 k-points): 3.5 min on 32 vCPUs (AMD EPYC).", "r²SCAN single point (10 atoms, 48 k-points): 11 s on 4 vCPUs (AMD EPYC).", "r²SCAN single point (10 atoms, 400 k-points): 14 s on 16 vCPUs (AMD EPYC).", "r²SCAN single point with band energies (10 atoms, 200 k-points, bands at 239 k-points): 14 s on 16 vCPUs (AMD EPYC).", "Together these used 2.5 vCPU-hours."]}}